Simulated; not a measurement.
{"material": "Hf0.5Zr0.5O2 with Si on 3.12% of the cation sites and Ce on 3.12% of the cation sites, stress-free", "series": ["Fluorite oxides with 1 Si on cation sites and 1 Ce on cation sites, in a cell of 32 formula units, stress-free: the host changes", "Hf0.5Zr0.5O2 with 1 Si on cation sites and 1 X on cation sites, in a cell of 32 formula units, stress-free: the element X changes", "Hf0.5Zr0.5O2 with n Si on cation sites and n Ce on cation sites, in a cell of 32 formula units, stress-free: the number n changes"], "method": "Plane-wave PAW DFT in our DFT code, with static nuclei, in a neutral periodic cell of 32 formula units, Hf15Zr15SiCeO64. Structures were searched with the learned potential PET-MAD, which also proposed the steps, and relaxed on r²SCAN+rVV10's forces at the k-point (¼, ¼, ¼). Values in r²SCAN, PBEsol and LDA are each relaxed again in that functional, on its own lattice, and HSE06's are single points on the r²SCAN+rVV10 structures. Energies, gaps and charges are taken on four k-points that include Γ, after a search for lower electronic states, which also tries spin in the main method, and in the others if the gap is narrow. A gap is between the last filled and the first empty level there, a defect's included. The smooth cutoff is centred at 570 eV, or 510 eV in HSE06. The cell's edges are free and its angles held. The polar phase's long axis is a, its polar and spacer layers alternate along b, and its polar axis is c. Space groups are those of the pure oxides. The starting state was tested for a plateau by relaxing its atoms further, towards 0.001 eV/Å, and then its cell if they moved, and any fall of over 0.5 meV per formula unit was kept. The reversed states and any minimum on a route weren't tested so. The cations are in one fixed quasi-random arrangement. Coordinations are Hoppe's effective ones, with their weighted bond lengths. The dopants' and vacancies' sites aren't searched again in the reversed state, so it can differ in energy. Uniform reversal is a climbing elastic band on which the rows of anions along c are held in step, as is the ions' net shift along a and b. The atoms are otherwise free. A barrier is its top over the starting state. That top wasn't tested for a second unstable direction, so a lower way may lie beside it. The polarisation is half the charge that a reversal moves along c, by Berry phases. Those phases, and the images' and the reversed state's energies, are at (¼, ¼, ¼). The steepest slope is the field along c at which the band's own path would run downhill throughout. Nothing is relaxed in a field, so it only estimates the intrinsic coercive field. Real films switch by nuclei and moving walls, at lower fields. The free path holds no atoms, and its barrier depends on the cell's size. It was searched with PET-MAD, on which its way between the saddles rests. The other methods have only the saddle that is highest in the main one.", "known_errors": ["The checks against measurements give mean differences, for r²SCAN+rVV10 unless another method is named. Our marks were set beforehand. A value's is in brackets, and changes between compositions or stresses have to be within 50% of their size, with 80% going the right way.", "The polarisation by the tetragonal route, against spontaneous ones inferred from Y-doped HfO2 films: 12% off on 3 values (mark 20%). This met our marks.", "That polarisation, against √3 times the remanent one of (111) HfO2 films with Ce, Y or Zr: 2.1 times as large on 5 values (mark 20%); the changes are 46% off; 2 of 2 go the right way. This missed our marks. A remanent value counts only the part of a film that is polar and switches.", "The steepest slope of a uniform reversal's energy against its polarisation, on the route where it's least, against the coercive fields along c of (111) HfO2 films with Ce, Y or Zr: 7.7 times as large on 5 values (mark 50%). This missed our marks. Films switch by nuclei and moving walls.", "Barriers have no measured values. Other dopants weren't checked, nor the effects of vacancies or strain.", "VASP's r²SCAN+rVV10 differs by 4% on 22 barriers (of 74 meV per formula unit on average).", "In undoped crystals, on 24 barriers (of 106 meV per formula unit on average), the differences from the RPA are 5% for r²SCAN+rVV10, 7% for r²SCAN, 5% for PBEsol, 9% for LDA and 12% for HSE06.", "The free path is searched twice, the second time harder, and the lower sound one is kept. ", "Our DFT code warns that the Berry phases' mesh is coarse, but 2×2×4 k-points changed 15 polarisations by 0.3% at most.", "Another quasi-random arrangement of the dopants changed 48 uniform barriers by 11% on average, and 37 meV per formula unit at most."], "doubts": ["Some of these results are doubtful; see the notes after them."], "starting_state": {"r²SCAN+rVV10": {"a_b_c_A": [5.251, 5.036, 5.074], "volume_per_cation_site_A3": 33.54, "by_element": {"Si": {"coordination": 4.7, "bond_A": 1.761, "bader_charge_e": 3.27}, "Hf": {"coordination": 6.7, "bond_A": 2.129, "bader_charge_e": 2.73}, "Zr": {"coordination": 6.7, "bond_A": 2.146, "bader_charge_e": 2.69}, "Ce": {"coordination": 6.7, "bond_A": 2.263, "bader_charge_e": 2.41}, "O": {"coordination": 3.3, "bond_A": 2.115, "bader_charge_e": -1.36}}, "mean_anion_shifts_from_fluorite_A": {"tetragonal_along_a": 0.352, "polar_along_c": 0.272, "antipolar_along_c": 0.305}}, "gap_eV": {"r²SCAN+rVV10": 2.32, "HSE06": 3.96}}, "uniform_reversal": {"by the tetragonal structure": {"motion": "The threefold oxygens go back through their fluorite sites, and the same layers end polar.", "barrier_meV_per_formula_unit": {"r²SCAN+rVV10": 34.5, "HSE06": 27.1}, "polarisation_uC_per_cm2": {"r²SCAN+rVV10": 48.6, "r²SCAN": 46.4, "PBEsol": 49.1, "LDA": 51.4}, "steepest_slope_as_a_field_there_and_back_MV_per_cm": {"r²SCAN+rVV10": [10.9, 9.0], "r²SCAN": [10.2, 8.8], "PBEsol": [11.4, 8.9], "LDA": [11.7, 9.1]}, "reversed_state's_energy_meV_per_formula_unit": {"r²SCAN+rVV10": -3.0, "r²SCAN": -4.7, "PBEsol": -4.7, "LDA": -3.9}, "r²SCAN+rVV10": {"tetragonal_minimum": "a distorted one, in which only 63% of the Hf and Zr that could have eight bonds keep them", "anions'_mean_travel_against_the_cations_A": 0.523, "effective_charge_of_an_anion_over_that_travel_e": -1.95, "images": {"charge_switched_uC_per_cm2": [0.0, 5.3, 12.5, 20.6, 32.2, 44.3, 50.2, 57.7, 66.6, 74.2, 83.2, 90.8, 97.2], "energy_meV_per_formula_unit": [0.0, 10.9, 24.9, 34.4, 24.7, 4.2, -3.6, 1.2, 9.9, 13.5, 10.0, 3.9, -3.0], "largest_force_left_eV_per_A": 0.07}}, "top": {"r²SCAN+rVV10": {"a_b_c_A": [5.265, 5.067, 5.077], "volume_per_cation_site_A3": 33.86, "by_element": {"Si": {"coordination": 4.0, "bond_A": 1.707, "bader_charge_e": 3.28}, "Hf": {"coordination": 6.3, "bond_A": 2.118, "bader_charge_e": 2.73}, "Zr": {"coordination": 6.2, "bond_A": 2.129, "bader_charge_e": 2.69}, "Ce": {"coordination": 7.1, "bond_A": 2.278, "bader_charge_e": 2.41}, "O": {"coordination": 3.0, "bond_A": 2.1, "bader_charge_e": -1.36}}, "mean_anion_shifts_from_fluorite_A": {"tetragonal_along_a": 0.343, "polar_along_c": 0.157, "antipolar_along_c": 0.139}}, "gap_eV": {"r²SCAN+rVV10": 2.39, "HSE06": 3.98}}}, "with the layers changing roles": {"motion": "The spacer layers turn polar as the polar ones turn into spacers. Halfway is the Pbcn structure, or the tetragonal one where the antipolar shift vanishes.", "barrier_meV_per_formula_unit": {"r²SCAN+rVV10": 81.4, "r²SCAN": 56.2, "PBEsol": 78.8, "HSE06": 41.6}, "HSE06_along_the_band": {"about": "The r²SCAN+rVV10 top is image 5, where the start is 0. HSE06 was run on each inner image whose r²SCAN+rVV10 energy over the start is positive and exceeds 80% of HSE06's at that top, and its highest counts as its top. Its own path wasn't relaxed.", "energy_by_image_meV_per_formula_unit": {"2": 16.8, "3": 35.6, "4": 41.6, "5": 34.9, "6": 26.1, "7": 24.4, "8": 31.0, "9": 37.3, "10": 26.9}}, "another_way": "In r²SCAN+rVV10 this band keeps an antipolar shift halfway, as the Pbcn structure does. A second band to the same state, begun by the tetragonal structure, has a barrier of 47.0 meV per formula unit. So this route's other values aren't for the lowest way to that state.", "polarisation_uC_per_cm2": {"r²SCAN+rVV10": 49.0, "r²SCAN": 46.8, "PBEsol": 49.5, "LDA": 51.8}, "steepest_slope_as_a_field_there_and_back_MV_per_cm": {"r²SCAN+rVV10": [12.9, 14.1], "r²SCAN": [10.3, 11.2], "PBEsol": [12.5, 13.8]}, "reversed_state's_energy_meV_per_formula_unit": {"r²SCAN+rVV10": 6.7, "r²SCAN": 4.5, "PBEsol": 4.2, "LDA": 5.7}, "no_field": "In LDA the band takes another way, or is too irregular for one.", "antipolar_shift_near_halfway_A": {"r²SCAN+rVV10": 0.34, "r²SCAN": 0.34, "PBEsol": 0.33, "LDA": 0.01}, "r²SCAN+rVV10": {"anions'_mean_travel_against_the_cations_A": 0.527, "effective_charge_of_an_anion_over_that_travel_e": -1.95, "images": {"charge_switched_uC_per_cm2": [0.0, 7.2, 15.7, 27.6, 37.7, 45.7, 49.8, 54.3, 57.4, 66.9, 76.9, 87.5, 97.9], "energy_meV_per_formula_unit": [0.0, 11.0, 28.3, 59.0, 77.7, 81.5, 80.3, 80.0, 80.3, 73.4, 50.2, 19.9, 6.7], "largest_force_left_eV_per_A": 0.03}}, "top": {"r²SCAN+rVV10": {"a_b_c_A": [5.537, 5.002, 5.142], "volume_per_cation_site_A3": 35.6, "by_element": {"Si": {"coordination": 5.9, "bond_A": 1.839, "bader_charge_e": 3.3}, "Hf": {"coordination": 5.7, "bond_A": 2.082, "bader_charge_e": 2.73}, "Zr": {"coordination": 5.7, "bond_A": 2.096, "bader_charge_e": 2.7}, "Ce": {"coordination": 6.0, "bond_A": 2.23, "bader_charge_e": 2.43}, "O": {"coordination": 2.8, "bond_A": 2.077, "bader_charge_e": -1.36}}, "mean_anion_shifts_from_fluorite_A": {"tetragonal_along_a": 0.492, "polar_along_c": 0.03, "antipolar_along_c": 0.311}}, "gap_eV": {"r²SCAN+rVV10": 2.5, "HSE06": 4.19}}}, "across the cation planes": {"motion": "The threefold oxygens go on through a plane of cations, by the Pbcm structure. That moves charge the opposite way to the other two routes.", "barrier_meV_per_formula_unit": {"r²SCAN+rVV10": 158.7, "r²SCAN": 171.5, "PBEsol": 157.9, "LDA": 153.4, "HSE06": 189.7}, "polarisation_uC_per_cm2": {"r²SCAN+rVV10": 72.4, "r²SCAN": 73.9, "PBEsol": 72.1, "LDA": 71.8}, "steepest_slope_as_a_field_there_and_back_MV_per_cm": {"r²SCAN+rVV10": [24.8, 18.7], "r²SCAN": [25.8, 19.3], "PBEsol": [23.5, 18.6], "LDA": [23.5, 19.4]}, "reversed_state's_energy_meV_per_formula_unit": {"r²SCAN+rVV10": 5.8, "r²SCAN": 3.7, "PBEsol": 3.5, "LDA": 5.2}, "r²SCAN+rVV10": {"anions'_mean_travel_against_the_cations_A": 0.744, "effective_charge_of_an_anion_over_that_travel_e": -2.04, "images": {"charge_switched_uC_per_cm2": [0.0, 7.4, 16.8, 28.4, 47.8, 72.0, 93.6, 113.3, 126.9, 137.7, 144.8], "energy_meV_per_formula_unit": [0.0, 8.3, 48.0, 83.8, 131.9, 158.7, 136.4, 87.2, 48.5, 12.5, 5.8], "largest_force_left_eV_per_A": 0.04}}, "top": {"r²SCAN+rVV10": {"a_b_c_A": [5.265, 4.986, 4.987], "volume_per_cation_site_A3": 32.73, "by_element": {"Si": {"coordination": 4.8, "bond_A": 1.782, "bader_charge_e": 3.27}, "Hf": {"coordination": 6.1, "bond_A": 2.111, "bader_charge_e": 2.72}, "Zr": {"coordination": 6.2, "bond_A": 2.132, "bader_charge_e": 2.67}, "Ce": {"coordination": 6.6, "bond_A": 2.272, "bader_charge_e": 2.4}, "O": {"coordination": 3.0, "bond_A": 2.094, "bader_charge_e": -1.35}}, "mean_anion_shifts_from_fluorite_A": {"tetragonal_along_a": 0.349, "polar_along_c": 0.628, "antipolar_along_c": 0.638}}, "gap_eV": {"r²SCAN+rVV10": 2.25, "HSE06": 3.86}}}}, "easiest_uniform_route": {"r²SCAN+rVV10": "by the tetragonal structure", "HSE06": "by the tetragonal structure", "note": "r²SCAN+rVV10 counts the second band with the layers changing roles. The other methods have only the first bands."}, "lowest_free_path_found": {"search": "PET-MAD relaxed 14 paths, towards 3 reversed states. The one that was kept, by its r²SCAN+rVV10 top, began as the route by the tetragonal structure, taken as a moving front. It has 3 high summits in PET-MAD, of which r²SCAN+rVV10 refined 1. No path began from the second, lower band with the layers changing roles, which might have led to a lower one.", "barrier_meV_per_formula_unit": {"r²SCAN+rVV10": 16.4, "r²SCAN": 13.0, "PBEsol": 17.8, "LDA": 18.5, "HSE06": 10.3}, "r²SCAN+rVV10": {"barrier_eV_per_cell": 0.52, "barrier_over_the_lowest_uniform_one": 0.48, "rows_of_oxygen_at_the_top": {"under a fifth of the way": 2, "on their way": 6, "over four fifths of the way": 0}}, "top": {"r²SCAN+rVV10": {"a_b_c_A": [5.244, 5.07, 5.08], "volume_per_cation_site_A3": 33.77, "by_element": {"Si": {"coordination": 4.0, "bond_A": 1.679, "bader_charge_e": 3.3}, "Hf": {"coordination": 6.3, "bond_A": 2.121, "bader_charge_e": 2.73}, "Zr": {"coordination": 6.3, "bond_A": 2.134, "bader_charge_e": 2.69}, "Ce": {"coordination": 7.0, "bond_A": 2.271, "bader_charge_e": 2.42}, "O": {"coordination": 3.1, "bond_A": 2.101, "bader_charge_e": -1.36}}, "mean_anion_shifts_from_fluorite_A": {"tetragonal_along_a": 0.328, "polar_along_c": 0.143, "antipolar_along_c": 0.116}}, "gap_eV": {"r²SCAN+rVV10": 2.49, "HSE06": 4.09}}}, "changes": {"from": "Hf0.5Zr0.5O2, stress-free", "the barrier to uniform reversal by the tetragonal structure, in meV per formula unit": {"r²SCAN+rVV10": -27.7, "HSE06": -32.3, "methods_agree_on_the_sign": "yes"}, "the barrier to uniform reversal with the layers changing roles, in meV per formula unit": {"r²SCAN+rVV10": -16.9, "r²SCAN": -13.9, "PBEsol": -18.5, "HSE06": -12.7, "methods_agree_on_the_sign": "yes among these, but there is no value in LDA"}, "the barrier to uniform reversal across the cation planes, in meV per formula unit": {"r²SCAN+rVV10": 10.5, "r²SCAN": 9.7, "PBEsol": 5.5, "LDA": 5.1, "HSE06": 8.2, "methods_agree_on_the_sign": "yes"}, "the barrier on the lowest free path found, in meV per formula unit": {"r²SCAN+rVV10": -40.4, "r²SCAN": -48.4, "PBEsol": -38.5, "LDA": -37.4, "methods_agree_on_the_sign": "yes", "note": "The two paths lead to different reversed states, by different routes, which the methods can rank differently."}, "the polarisation that reverses by the tetragonal structure, in μC/cm²": {"r²SCAN+rVV10": -5.2, "r²SCAN": -5.6, "PBEsol": -5.4, "LDA": -5.3, "methods_agree_on_the_sign": "yes"}, "the polarisation that reverses across the cation planes, in μC/cm²": {"r²SCAN+rVV10": 5.1, "r²SCAN": 5.4, "PBEsol": 5.1, "LDA": 5.1, "methods_agree_on_the_sign": "yes"}}, "r²SCAN+rVV10_structure_at_the_top_by_the_tetragonal_structure": {"cell_A": [[10.529, 0.0, 0.0], [0.0, 10.134, 0.0], [0.0, 0.0, 10.153]], "fractional_positions": {"Si": "0.0037 0.9960 0.0195", "Hf": "0.0126 0.0087 0.5043; 0.9834 0.2418 0.7638; 0.0094 0.5094 0.5093; 0.9879 0.7455 0.2517; 0.2578 0.2412 0.5125; 0.2608 0.7490 0.5080; 0.4948 0.2486 0.2560; 0.4879 0.2518 0.7495; 0.5064 0.5007 0.0061; 0.5133 0.5100 0.5069; 0.4955 0.7457 0.2593; 0.7307 0.0117 0.7520; 0.7515 0.2503 0.0015; 0.7679 0.2458 0.5006; 0.7511 0.7514 0.0132", "Zr": "0.9918 0.2367 0.2468; 0.0073 0.5044 0.0060; 0.9920 0.7586 0.7722; 0.2465 0.0087 0.2588; 0.2327 0.9964 0.7628; 0.2590 0.2461 0.0089; 0.2335 0.5021 0.7532; 0.2625 0.7416 0.0063; 0.5052 0.0049 0.0045; 0.5099 0.0111 0.5048; 0.4913 0.7448 0.7568; 0.7380 0.0031 0.2539; 0.7455 0.5016 0.2572; 0.7448 0.5080 0.7578; 0.7671 0.7481 0.5111", "Ce": "0.2466 0.5027 0.2648", "O": "0.1529 0.1465 0.1421; 0.1098 0.1413 0.3841; 0.1400 0.1424 0.6422; 0.0724 0.0958 0.9011; 0.0842 0.3923 0.1566; 0.1664 0.3981 0.4310; 0.0698 0.4005 0.6684; 0.1568 0.3708 0.8992; 0.1330 0.6490 0.1281; 0.1083 0.6451 0.3830; 0.1455 0.6401 0.6294; 0.1018 0.6189 0.8754; 0.0704 0.9144 0.1517; 0.1737 0.9047 0.4211; 0.0735 0.9034 0.6661; 0.1618 0.8640 0.8971; 0.4001 0.1117 0.1443; 0.3602 0.1234 0.3887; 0.3903 0.1148 0.6387; 0.3405 0.1072 0.8944; 0.3489 0.3586 0.1470; 0.4161 0.3682 0.4022; 0.3297 0.3559 0.6584; 0.4164 0.3546 0.9053; 0.4006 0.6187 0.1377; 0.3689 0.6270 0.3941; 0.3943 0.6127 0.6396; 0.3530 0.6048 0.8907; 0.3290 0.8578 0.1578; 0.4195 0.8683 0.4013; 0.3292 0.8573 0.6583; 0.4152 0.8569 0.9063; 0.6466 0.1330 0.1266; 0.6115 0.1401 0.3773; 0.6408 0.1446 0.6257; 0.5910 0.1373 0.8780; 0.5910 0.3898 0.1538; 0.6682 0.3965 0.4115; 0.5792 0.4014 0.6603; 0.6625 0.3989 0.9070; 0.6454 0.6358 0.1433; 0.6128 0.6438 0.3923; 0.6460 0.6418 0.6419; 0.6012 0.6428 0.8964; 0.5831 0.8906 0.1566; 0.6736 0.9020 0.4170; 0.5760 0.9003 0.6622; 0.6694 0.9011 0.9120; 0.9053 0.0980 0.1064; 0.8622 0.1143 0.3707; 0.8920 0.1167 0.6241; 0.8316 0.1407 0.8611; 0.8329 0.3423 0.1655; 0.9214 0.3561 0.4113; 0.8280 0.3550 0.6624; 0.9077 0.3658 0.9114; 0.8914 0.6078 0.1345; 0.8621 0.6160 0.3835; 0.8970 0.6202 0.6370; 0.8517 0.6340 0.8856; 0.8243 0.8421 0.1800; 0.9264 0.8545 0.4189; 0.8282 0.8570 0.6768; 0.9228 0.8786 0.9398"}}, "notes_on_the_results": {"doubts": ["In LDA the band with the layers changing roles settled on another way than in r²SCAN+rVV10, so its top (40.6 meV per formula unit) isn't counted as this route's barrier.", "On the free path HSE06 has only a point at the r²SCAN+rVV10 top, and is much lower there. Its own top may lie elsewhere on that path and be higher."]}, "run_times": ["tighter r²SCAN+rVV10 relaxations of the phases in our DFT code, 14 runs (96 atoms): 69 to 122 s each on 8 vCPUs (AMD EPYC 9755).", "one route's r²SCAN+rVV10 relaxations and elastic bands in our DFT code, with starts and steps from PET-MAD, 5 runs (96 atoms): 847 to 2,140 s each on 8 vCPUs (AMD EPYC 9755).", "a search for paths with PET-MAD, and its r²SCAN+rVV10 saddles in our DFT code, 2 runs (96 atoms): 925 to 1,432 s each on 16 vCPUs (AMD EPYC 9755, Intel Xeon 6975P-C).", "r²SCAN+rVV10 single points in our DFT code, with a search for lower electronic states and Bader charges (96 atoms): 2,266 s on 8 vCPUs (AMD EPYC 9755).", "the phases, bands and saddle relaxed again in r²SCAN, in our DFT code, with steps from PET-MAD (96 atoms): 2,435 s on 8 vCPUs (AMD EPYC 9755).", "tighter r²SCAN relaxations of the phases in our DFT code (96 atoms): 363 s on 8 vCPUs (AMD EPYC 9755).", "r²SCAN single points in our DFT code, with a search for lower electronic states (96 atoms): 1,349 s on 8 vCPUs (AMD EPYC 9755).", "the phases, bands and saddle relaxed again in PBEsol, in our DFT code, with steps from PET-MAD (96 atoms): 1,573 s on 8 vCPUs (AMD EPYC 9755).", "tighter PBEsol relaxations of the phases in our DFT code (96 atoms): 238 s on 8 vCPUs (AMD EPYC 9755).", "PBEsol single points in our DFT code, with a search for lower electronic states (96 atoms): 546 s on 8 vCPUs (AMD EPYC 9755).", "the phases, bands and saddle relaxed again in LDA, in our DFT code, with steps from PET-MAD (96 atoms): 2,276 s on 8 vCPUs (AMD EPYC 9755).", "tighter LDA relaxations of the phases in our DFT code (96 atoms): 182 s on 8 vCPUs (AMD EPYC 9755).", "LDA single points in our DFT code, with a search for lower electronic states (96 atoms): 545 s on 8 vCPUs (AMD EPYC 9755).", "HSE06 single points in our DFT code, with a search for lower electronic states, 2 runs (96 atoms): 104 to 111 s each on one H100.", "r²SCAN+rVV10 single points in our DFT code, with a search for lower electronic states and Berry phases (96 atoms): 2,708 s on 8 vCPUs (AMD EPYC 9755).", "r²SCAN single points in our DFT code, with a search for lower electronic states and Berry phases (96 atoms): 2,717 s on 8 vCPUs (AMD EPYC 9755).", "PBEsol single points in our DFT code, with a search for lower electronic states and Berry phases (96 atoms): 1,753 s on 8 vCPUs (AMD EPYC 9755).", "LDA single points in our DFT code, with a search for lower electronic states and Berry phases (96 atoms): 1,606 s on 8 vCPUs (AMD EPYC 9755).", "r²SCAN+rVV10 single points in our DFT code, with a search for lower electronic states, 3 runs (96 atoms): 308 to 463 s each on 8 vCPUs (AMD EPYC 9755)."]}